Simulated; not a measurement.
{"series": "The residual resistivity of Ta2Si (CuAl2 type) with defects, about 6 for each 100 of all the crystal's sites", "what_changes": "the defect", "about": "These values are gathered from the members' own records, and the series may have further members that aren't given here. A pair of members is compared in the methods that have both. The methods disagree on it if two put it in opposite orders, each by more than any stated margin, and it's otherwise too close to tell if one is within that margin. Signs are counted likewise. A percentage is null where the mean size is within the margin. Agreement between methods doesn't show that they're right.", "quantities": [{"quantity": "the residual resistivity, in µΩ·cm", "methods_and_checks": ["The Kubo–Greenwood formula on plane-wave DFT in VASP, with our own extrapolation from an added scattering rate η to none, in three random supercells of about 200 sites, with their atoms at rest after relaxations by a learned potential and then PBEsol. The cells' scatter leaves a value unsure by several per cent or more, in all the methods alike, so close members' order is unsure. We didn't calculate whether a crystal would hold so much disorder. We compared about 680 of our results with about 3 defects for each 100 sites, in PBEsol, with the dilute limit by another method and program, which they needn't match exactly. In hosts with ample carriers, about 530 defects with no spin gave a median of 0.99 times that limit, with four fifths between 0.78 and 1.22 times, and all between 0.3 and 2.5. Another 70 weak scatterers, whose limit is under 5 µΩ·cm, gave 0.8 to 2.3 times, and 34 that were run with spin 0.2 to 1.9. In semimetals and other hosts with few carriers, 46 gave 0.1 to 3.3 times. That leaves out the cases that we call unresolved and ten whose guests lay in another place, and no larger amount was compared. The functionals share these errors, so their spread is no bound on them. This method narrowly passed its lab check on crystals. r²SCAN (or PBEsol, for three with moments) was off by a factor of 1.32 on average, where our limit for passing is 1.35, against the measured residual resistivities of 21 crystals with 2 to 26% of vacancies or solutes. It gave 0.6 to 1.3 times the measured value, but 3.5 times for one nitride whose perfect crystal is unstable. It put in the right order all ten pairs that differ only in amount, and whose measured values differ by over 20%. None had interstitials or exchanged atoms, and none was of NiAl, TiN, Ru, Mo, Rh or Ir."], "members": [{"member": "Si on sites of Ta", "note": "The perfect crystal should give zero, but gives 12 µΩ·cm in r²SCAN, 15 µΩ·cm in PBEsol and 15 µΩ·cm in LDA, as the fit can take low transitions between a crystal's own bands for scattering. This value may be too high by about as much. Spin–orbit coupling, which these values lack, raised the resistivity of a lone defect of their sort by 58% in our other runs.", "r²SCAN": 119.0, "PBEsol": 117.0, "LDA": 116.0}, {"member": "Ta on sites of Si", "note": "The perfect crystal should give zero, but gives 15 µΩ·cm in PBEsol and 15 µΩ·cm in LDA, as the fit can take low transitions between a crystal's own bands for scattering. But these cells' spectrum in PBEsol is flat on average up to 0.3 eV, and each method's value is within 10% of what its lowest 0.05 eV gives with no fit, so the fit probably doesn't err so here. Spin–orbit coupling, which these values lack, raised the resistivity of a lone defect of their sort by 28% in our other runs. In the relaxation up to 15 of a cell's atoms on sites moved by over 0.6 Å, so many of its defects may have changed their form, and the name says only how they began.", "r²SCAN": 135.0, "PBEsol": 129.0, "LDA": 127.0}, {"member": "vacancies on sites of Si", "note": "The perfect crystal should give zero, but gives 12 µΩ·cm in r²SCAN, 15 µΩ·cm in PBEsol and 15 µΩ·cm in LDA, as the fit can take low transitions between a crystal's own bands for scattering. This value may be too high by about as much. Spin–orbit coupling, which these values lack, raised the resistivity of a lone defect of their sort by 63% in our other runs.", "r²SCAN": 104.0, "PBEsol": 100.0, "LDA": 99.1}, {"member": "vacancies on sites of Ta", "note": "The perfect crystal should give zero, but gives 12 µΩ·cm in r²SCAN, 15 µΩ·cm in PBEsol and 15 µΩ·cm in LDA, as the fit can take low transitions between a crystal's own bands for scattering. This value may be too high by about as much. Spin–orbit coupling, which these values lack, raised the resistivity of a lone defect of their sort by 47% in our other runs.", "r²SCAN": 134.0, "PBEsol": 130.0, "LDA": 129.0}], "agreement": {"margin": 2.0, "all methods": {"on_each_member's_sign": {"agree": 4, "disagree": 0}, "on_each_pair's_order": {"agree": 5, "disagree": 0, "too_close_to_tell": 1}}, "PBEsol against r²SCAN": {"on_each_member's_sign": {"agree": 4, "disagree": 0}, "on_each_pair's_order": {"agree": 5, "disagree": 0, "too_close_to_tell": 1}, "mean_difference": -4.0, "mean_absolute_difference_as_percent_of_the_mean_size": 3.3, "mean_absolute_difference_in_changes_between_members_as_percent_of_their_mean_size": 11.1}, "LDA against r²SCAN": {"on_each_member's_sign": {"agree": 4, "disagree": 0}, "on_each_pair's_order": {"agree": 5, "disagree": 0, "too_close_to_tell": 1}, "mean_difference": -5.23, "mean_absolute_difference_as_percent_of_the_mean_size": 4.2, "mean_absolute_difference_in_changes_between_members_as_percent_of_their_mean_size": 14.0}}}]}